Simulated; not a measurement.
{"formula": "C7H7BrN2S", "space_group": "P-1", "property": "orbital make-up of the electronic states", "method": {"name": "r²SCAN+rVV10, with Löwdin's projections of the states", "program": "our DFT code", "known_error": "In our tests on 61 crystals, our DFT code and VASP agreed within 0.05 eV on a centre and 1 point on a share nine times in ten, but another choice of orbitals often changes a share by 10 to 60% of itself, and typically moves a centre by 0.1 eV, or by 0.3 for an early metal's d and 0.7 for a metal's p."}, "notes": ["Our DFT code projects the states on free atoms' orbitals, made orthogonal by Löwdin's method, and our own script averages over energy, so counts and shares are approximate.", "A shell's centre is the mean energy of the middle 80% of its filled states, over all its element's atoms, and its marks are the means around their 10% and 90% points. Its count includes its share of the bonds, so a formally empty shell has one too.", "Energies are from the valence-band top, and states are counted down to −12 eV. A shell may have gaps between its marks, so its centre is a mean and needn't be a level. Weight in a distant band can pull a mark far out, and the centre too.", "The shares of the highest filled and the lowest empty state are means over any states that are degenerate with them. Those within 0.3 eV can differ, since a flatter band nearby can outweigh that state.", "The rest of the states lies in shells that aren't named, such as most elements' outer s, or in no orbital, as between the atoms.", "These states are calculated without spin–orbit coupling, which would split Br 4p.", "The remaining notes are on the crystal's structure and ground state.", "In a crystal of molecules, the gap in r²SCAN+rVV10 was typically 35 to 45% narrower than by G₀W₀ in our tests."], "caution": "Some of these results are doubtful; see the notes after them.", "structure": {"cell": {"a": 5.342, "b": 8.518, "c": 9.373, "alpha": 102.33, "beta": 92, "gamma": 95.26}, "sites": [["C", "2i", 0.071, 0.2738, 0.0113], ["C", "2i", 0.0955, 0.9466, 0.2431], ["C", "2i", 0.1294, 0.1512, 0.7619], ["C", "2i", 0.1578, 0.8187, 0.9918], ["C", "2i", 0.2158, 0.2616, 0.8908], ["C", "2i", 0.2375, 0.9302, 0.1202], ["C", "2i", 0.3719, 0.2614, 0.5829], ["H", "2i", 0.1113, 0.4052, 0.6777], ["H", "2i", 0.1604, 0.0335, 0.3425], ["H", "2i", 0.2676, 0.8049, 0.8957], ["H", "2i", 0.3278, 0.4983, 0.5811], ["H", "2i", 0.3365, 0.0246, 0.5968], ["H", "2i", 0.3945, 0.3342, 0.8957], ["H", "2i", 0.4141, 1.0053, 0.1256], ["N", "2i", 0.266, 0.3985, 0.6185], ["N", "2i", 0.2797, 0.1363, 0.6393], ["S", "2i", 0.3842, 0.7564, 0.5296], ["Br", "2i", 0.2046, 0.415, 0.1883]], "relaxed_in": "r²SCAN+rVV10", "starting_structure": "a measured one from the Crystallography Open Database"}, "values": {"filled_shells": {"C 2p": {"electrons_per_atom": 2.7, "centre_eV": -5.13, "lower_mark_eV": -9.7, "upper_mark_eV": -1.2}, "H 1s": {"electrons_per_atom": 0.6, "centre_eV": -6.72, "lower_mark_eV": -10.4, "upper_mark_eV": -3.7}, "N 2p": {"electrons_per_atom": 3.9, "centre_eV": -5.87, "lower_mark_eV": -10.4, "upper_mark_eV": -0.7}, "S 3p": {"electrons_per_atom": 4.4, "centre_eV": -1.17, "lower_mark_eV": -4.6, "upper_mark_eV": -0.1}, "Br 4p": {"electrons_per_atom": 5.0, "centre_eV": -2.67, "lower_mark_eV": -5.7, "upper_mark_eV": -1.1}}, "shares_within_0.3_eV_of_the_valence_band_top_percent": {"S 3p": 70, "N 2p": 13, "C 2p": 11, "Br 4p": 4, "H 1s": 1, "the rest": 2}, "shares_within_0.3_eV_of_the_conduction_band_bottom_percent": {"C 2p": 77, "N 2p": 6, "S 3p": 5, "H 1s": 2, "Br 4p": 1, "the rest": 9}, "shares_of_the_highest_filled_state_percent": {"S 3p": 63, "N 2p": 15, "C 2p": 12, "Br 4p": 8, "the rest": 1}, "shares_of_the_lowest_empty_state_percent": {"C 2p": 69, "N 2p": 10, "S 3p": 6, "Br 4p": 2, "H 1s": 2, "the rest": 11}}, "ground_state": {"method": "r²SCAN+rVV10", "program": "our DFT code", "energy_above_hull_meV_per_atom": 240, "magnetic_order": "none"}, "notes_on_the_results": {"notes": ["What a shell has below the lowest energy that is counted, as in the 2s bands of N, O and F, is left out, so its count can be short. That limit may run through a band here, so the marks and centres of H 1s and N 2p may depend on it."]}, "run_times": {"this_property": ["Our DFT code, r²SCAN+rVV10 single point with density of states (36 atoms, 45 k-points, 462-point k-mesh for the density of states): 49 s on 16 vCPUs (AMD EPYC)."]}}